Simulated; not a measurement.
{"formula": "FeP4O12", "space_group": "Pnma", "property": "electric field gradients and quadrupole couplings", "method": {"name": "r²SCAN+U (U = 2.5 eV on Fe)", "program": "dft", "known_error": "In our tests on 74 crystals, none a known magnet or with a U, 83 quadrupole couplings lay typically 10% from the measured ones, but small ones can be far off, and in four salts with nearly degenerate d orbitals Fe's Mössbauer splittings were mostly 1.6 to 3 times too large."}, "notes": ["The gradients are for atoms at rest. Vzz is the tensor's principal value of largest size. A coupling is the size of eQVzz/h, for the isotope's tabulated quadrupole moment Q (Stone, IAEA, INDC(NDS)-0833, 2021). A site's number counts its element's sites in the structure's order.", "The gradients are those of the magnetic state, whose order, uneven filling of the orbitals or slight distortion can give a site a gradient or an asymmetry that the structure's symmetry forbids. Where it makes a site's atoms differ, the largest is given. An NQR line leaves out the hyperfine field of that order, which would split it.", "The remaining notes are on the crystal's structure and ground state.", "In our tests on oxides, the gap in r²SCAN with a U missed measured ones by 0.5 eV on average, and was about as often too wide as too narrow.", "r²SCAN+U can choose the wrong magnetic order, or give one to a crystal that really has none."], "caution": "Some of these results are doubtful; see the notes after them.", "values": {"sites": {"Fe": {"Vzz_1e21_V_per_m2": -0.7, "asymmetry": 0.4}, "P1": {"Vzz_1e21_V_per_m2": -6.22, "asymmetry": 0.5}, "P2": {"Vzz_1e21_V_per_m2": 5.32, "asymmetry": 0.85}, "P3": {"Vzz_1e21_V_per_m2": -6.2, "asymmetry": 0.84}, "O1": {"Vzz_1e21_V_per_m2": 10.6, "asymmetry": 0.1, "Vzz_axis": "towards a neighbouring P", "isotope": "17O", "quadrupole_coupling_size_MHz": 6.55, "highest_NQR_line_MHz": 1.96}, "O2": {"Vzz_1e21_V_per_m2": -12.9, "asymmetry": 0.87, "Vzz_axis": "along b", "isotope": "17O", "quadrupole_coupling_size_MHz": 7.98, "highest_NQR_line_MHz": 2.15}, "O3": {"Vzz_1e21_V_per_m2": -12.1, "asymmetry": 0.89, "Vzz_axis": "along b", "isotope": "17O", "quadrupole_coupling_size_MHz": 7.48, "highest_NQR_line_MHz": 2.02}, "O4": {"Vzz_1e21_V_per_m2": 9.68, "asymmetry": 0.03, "Vzz_axis": "towards a neighbouring P", "isotope": "17O", "quadrupole_coupling_size_MHz": 5.99, "highest_NQR_line_MHz": 1.8}, "O5": {"Vzz_1e21_V_per_m2": 9.89, "asymmetry": 0.27, "Vzz_axis": "towards a neighbouring P", "isotope": "17O", "quadrupole_coupling_size_MHz": 6.12, "highest_NQR_line_MHz": 1.81}, "O6": {"Vzz_1e21_V_per_m2": 9.63, "asymmetry": 0.17, "Vzz_axis": "towards a neighbouring P", "isotope": "17O", "quadrupole_coupling_size_MHz": 5.96, "highest_NQR_line_MHz": 1.78}, "O7": {"Vzz_1e21_V_per_m2": 13.0, "asymmetry": 0.5, "Vzz_axis": "at 24° to its shortest bond (to P)", "isotope": "17O", "quadrupole_coupling_size_MHz": 8.07, "highest_NQR_line_MHz": 2.32}, "O8": {"Vzz_1e21_V_per_m2": 15.1, "asymmetry": 0.25, "Vzz_axis": "at 19° to its shortest bond (to P)", "isotope": "17O", "quadrupole_coupling_size_MHz": 9.37, "highest_NQR_line_MHz": 2.78}}}, "structure": {"cell": {"a": 9.29, "b": 9.068, "c": 10.259}, "sites": [["Fe", "4c", 0.0141, 0.25, 0.2067], ["P", "4c", 0.2336, 0.25, 0.4837], ["P", "4c", 0.3081, 0.25, 0.8884], ["P", "8d", 0.2088, 0.5489, 0.6094], ["O", "4c", 0.1297, 0.25, 0.3733], ["O", "4c", 0.152, 0.25, 0.8511], ["O", "4c", 0.39, 0.25, 0.7631], ["O", "4c", 0.3899, 0.25, 0.452], ["O", "8d", 0.1071, 0.5884, 0.7158], ["O", "8d", 0.1379, 0.0939, 0.1246], ["O", "8d", 0.1468, 0.6128, 0.474], ["O", "8d", 0.1935, 0.1205, 0.5818]], "relaxed_in": "r²SCAN+U (U = 2.5 eV on Fe)", "starting_structure": "a calculated one from the Alexandria database"}, "ground_state": {"method": "r²SCAN+U", "program": "dft", "energy_above_hull_meV_per_atom": 88, "magnetic_order": "antiferromagnetic"}, "notes_on_the_results": {"notes": ["By Löwdin's projections, O2's p orbital along the axis of Vzz holds 1.81 electrons, and the two across it 1.47 each on average; O7's p orbital along the axis of Vzz holds 1.49 electrons, and the two across it 1.80 each on average; O8's p orbital along the axis of Vzz holds 1.47 electrons, and the two across it 1.82 each on average. These counts move charge from anions to cations, so they compare only between sites with like neighbours, and to about 0.03 electron. In our tests such counts followed large changes of a gradient, but not always those of about 10%.", "Where the asymmetry is near 1, Vzz's sign and axis say little."]}, "run_times": {"this_property": ["r²SCAN+U single point with electric field gradients (136 atoms, 24 k-points, spin-polarised): 5.8 min on 32 vCPUs (Intel Xeon).", "r²SCAN+U single point (136 atoms, 24 k-points, spin-polarised): 8.7 min on 32 vCPUs (Intel Xeon).", "Together these used 7.7 vCPU-hours."]}}